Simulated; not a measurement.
{"formula": "C16H14N4S2", "space_group": "Pc", "property": "band gap", "method": {"name": "HSE06, without phonons or spin–orbit coupling, but for the values that name the coupling", "program": "dft", "known_error": ""}, "notes": ["Coordinates of k are in the reciprocal axes of the conventional cell."], "values": {"band_gap_eV": 3.94, "gap_type": "indirect", "valence_top_at": "zone-boundary point k = (0, 0.5, 0)", "conduction_bottom_at": "zone-boundary point k = (0.5, 0, 0)", "least_direct_gap_eV": 4.14, "least_direct_gap_at": "zone-boundary point k = (0.5, 0, 0)", "band_gap_with_spin_orbit_eV": 3.94}, "structure": {"cell": {"a": 13.866, "b": 4.485, "c": 12.024, "beta": 103.61}, "sites": [["C", "2a", 0, -0.0109, 0], ["C", "2a", 0.0603, 0.1134, 0.602], ["C", "2a", 0.1281, 0.2554, 0.9651], ["C", "2a", 0.1577, -0.0168, 0.1274], ["C", "2a", 0.292, 0.4084, 0.4404], ["C", "2a", 0.3666, 0.4178, 0.8944], ["C", "2a", 0.3713, 0.4561, 0.7806], ["C", "2a", 0.4343, 0.2261, 0.9643], ["C", "2a", 0.4414, 0.3022, 0.7375], ["C", "2a", 0.5055, 0.0727, 0.9216], ["C", "2a", 0.5078, 0.1102, 0.8071], ["C", "2a", 0.5773, 0.1375, 0.4955], ["C", "2a", 0.7112, 0.4581, 0.2616], ["C", "2a", 0.7424, 0.1787, 0.1182], ["C", "2a", 0.8107, 0.4694, 0.7971], ["C", "2a", 0.8731, 0.4098, 0.2338], ["H", "2a", 0.0325, 0.2596, 0.6586], ["H", "2a", 0.21, 0.0902, 0.7048], ["H", "2a", 0.2993, 0.4458, 0.5314], ["H", "2a", 0.2997, 0.17, 0.4264], ["H", "2a", 0.3201, 0.3925, 0.2256], ["H", "2a", 0.4318, 0.1969, 0.0533], ["H", "2a", 0.4449, 0.3335, 0.6492], ["H", "2a", 0.5617, -0.0117, 0.7723], ["H", "2a", 0.5661, 0.3644, 0.4619], ["H", "2a", 0.5691, 0.1406, 0.5833], ["H", "2a", 0.6575, 0.4557, 0.8063], ["H", "2a", 0.8386, 0.3294, 0.8708], ["H", "2a", 0.9524, 0.4528, 0.2577], ["H", "2a", 0.9229, 0.0795, 0.4735], ["N", "2a", 0.0328, 0.1742, 0.9307], ["N", "2a", 0.1931, 0.1682, 0.0592], ["N", "2a", 0.6755, 0.2805, 0.1719], ["N", "2a", 0.8399, 0.2351, 0.1436], ["S", "2a", 0.1633, 0.5109, 0.871], ["S", "2a", 0.7074, 0.0654, 0.5015]], "relaxed_in": "r²SCAN+rVV10", "starting_structure": "a measured one from the Crystallography Open Database"}, "ground_state": {"method": "r²SCAN+rVV10", "program": "dft", "energy_above_hull_meV_per_atom": 234, "band_gap_eV": 3.14, "magnetic_order": "none"}, "notes_on_the_results": {"notes": ["Spin–orbit coupling doesn't change the gap in r²SCAN on this structure, and so is taken not to change HSE06's.", "The remaining notes are on the crystal's structure and ground state.", "Its volume ends 7% smaller than in the measured structure from which it began. The calculation leaves out thermal and zero-point expansion."]}, "run_times": {"this_property": ["HSE06 single point with band energies (72 atoms, 15 k-points, bands at 7 k-points): 58 s on 32 vCPUs (Intel Xeon).", "r²SCAN single point, 2 runs (72 atoms): 10 s (16 k-points) and 28 s (60 k-points) on 16 vCPUs (AMD EPYC).", "r²SCAN single point with band energies, 2 runs (72 atoms, 16 k-points): 21 s (bands at 27 k-points) and 39 s (bands at 44 k-points) on 16 vCPUs.", "r²SCAN+SOC single point with band energies (72 atoms, 16 k-points, with a search for the band edges over many further k-points): 2.8 min on 16 vCPUs (AMD EPYC).", "Together these used 1.7 vCPU-hours.", "Of these, the runs added for a study of the band edges with spin–orbit coupling (methods run: r²SCAN, r²SCAN+SOC) used 71 vCPU-minutes.", "A calculation may also rest on runs that weren't added for it."]}}